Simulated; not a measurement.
{"material": "GaN with Ca on 8.33% of the cation sites and Ti on 8.33% of the cation sites, stress-free", "series": ["Wurtzites with 4 Ca on cation sites and 4 Ti on cation sites, in a cell of 48 formula units, stress-free: the host changes", "GaN with 4 X on cation sites and 4 Ti on cation sites, in a cell of 48 formula units, stress-free: the element X changes", "GaN with n Ca on cation sites and n Ti on cation sites, in a cell of 48 formula units, stress-free: the number n changes", "GaN with 4 Ca on cation sites and 4 X on cation sites, in a cell of 48 formula units, stress-free: the element X changes"], "method": "Plane-wave PAW DFT in our DFT code, with static nuclei, in a neutral periodic cell of 48 formula units, Ga40Ca4Ti4N48. Structures were searched with the learned potential PET-MAD, which also proposed the steps, and relaxed on r²SCAN+rVV10's forces at the k-point (¼, ¼, ¼). Values in r²SCAN, PBEsol and LDA are each relaxed again in that functional, on its own lattice, and HSE06's are single points on the r²SCAN+rVV10 structures. Energies, gaps and charges are taken on four k-points that include Γ, after a search for lower electronic states, which also tries spin in the main method, and in the others if the gap is narrow. A gap is between the last filled and the first empty level there, a defect's included. The smooth cutoff is centred at 570 eV, or 510 eV in HSE06. The cell's size and c/a are free, and it keeps its hexagonal or cubic shape. The cations are in one fixed quasi-random arrangement. Coordinations are Hoppe's effective ones, with their weighted bond lengths. The layered structure is the wurtzite's own cell, relaxed with each column's mean buckling held at zero, so it needn't be a minimum. Rock salt and zinc blende have a quasi-random arrangement of their own. Two cells' levels are lined up by the mean electrostatic potential at their N atoms. There is no vibrational, surface or interface energy.", "known_errors": ["The checks against measurements give mean differences, for r²SCAN+rVV10 unless another method is named. Our marks were set beforehand. A value's is in brackets, and changes between compositions or stresses have to be within 50% of their size, with 80% going the right way.", "The lattice constant a, against AlScN and GaScN films: 0.8% off on 13 values (mark 1%); the changes are 31% off; 9 of 9 go the right way. This met our marks.", "The ratio c/a, against AlScN, AlBN, GaScN and ZnMgO films: 0.9% off on 20 values (mark 1.5%); the changes are 33% off; 12 of 12 go the right way. This met our marks.", "The HSE06 gap, against AlScN, AlBN, AlYN and ZnMgO films: 12% off on 13 values (mark 10%); the changes are 39% off; 7 of 8 go the right way. This missed our marks.", "The dopant's share past which rock salt is lower than wurtzite, against where it first appears in films: 33% off on 4 values (mark 25%). This missed our marks. It's 49% against 35 to 40% in AlScN, 37% against 58% in ZnMgO, and 19% against 30% in AlCrN.", "Other dopants weren't checked, nor the effects of vacancies or strain.", "VASP's r²SCAN+rVV10 differs by 1% on 7 energies (of 339 meV per formula unit on average).", "In undoped crystals, on 33 energies (of 350 meV per formula unit on average), the differences from the RPA are 3% for r²SCAN+rVV10, 5% for r²SCAN, 9% for PBEsol, 6% for LDA and 4% for HSE06.", "A doped cell's stress-free phases are searched twice, the second time harder. So a lower form may remain.", "Another quasi-random arrangement of the dopants changed 36 energies between phases by 5% on average, and 27 meV per formula unit at most."], "energy_over_the_wurtzite_phase_meV_per_formula_unit": {"layered hexagonal (held flat)": {"r²SCAN+rVV10": 350.2, "r²SCAN": 359.5, "PBEsol": 325.6, "LDA": 333.7, "HSE06": 359.2, "methods_agree_on_the_sign": "yes"}, "rock salt": {"r²SCAN+rVV10": 613.2, "r²SCAN": 667.7, "PBEsol": 579.0, "LDA": 583.2, "HSE06": 682.9, "methods_agree_on_the_sign": "yes"}, "zinc blende": {"r²SCAN+rVV10": 14.7, "r²SCAN": 14.8, "PBEsol": 11.3, "LDA": 10.7, "HSE06": 18.1, "methods_agree_on_the_sign": "yes"}}, "lowest_of_these": {"r²SCAN+rVV10": "wurtzite", "r²SCAN": "wurtzite", "PBEsol": "wurtzite", "LDA": "wurtzite", "HSE06": "wurtzite"}, "changes": {"from": "GaN, stress-free", "the layered hexagonal (held flat) phase's energy over the wurtzite phase's, in meV per formula unit": {"r²SCAN+rVV10": -140.0, "r²SCAN": -135.9, "PBEsol": -142.5, "LDA": -153.3, "HSE06": -130.5, "methods_agree_on_the_sign": "yes"}, "the rock salt phase's energy over the wurtzite phase's, in meV per formula unit": {"r²SCAN+rVV10": -278.1, "r²SCAN": -279.4, "PBEsol": -281.5, "LDA": -297.4, "HSE06": -272.2, "methods_agree_on_the_sign": "yes"}, "the zinc blende phase's energy over the wurtzite phase's, in meV per formula unit": {"r²SCAN+rVV10": 1.0, "r²SCAN": 0.8, "PBEsol": -0.3, "LDA": -0.1, "HSE06": -0.8, "methods_agree_on_the_sign": "too close to tell"}, "the wurtzite phase's gap, in eV": {"r²SCAN+rVV10": -0.33, "r²SCAN": -0.32, "PBEsol": -0.17, "LDA": -0.41, "HSE06": -0.28, "methods_agree_on_the_sign": "yes"}, "the wurtzite phase's last filled and first empty levels, in eV": {"HSE06": [0.04, -0.24]}}, "phases": {"wurtzite": {"search": "PET-MAD relaxed 51 starts, of which 51 kept this phase, and r²SCAN+rVV10 refined 2.", "r²SCAN+rVV10": {"a_A": 3.239, "c_A": 5.203, "c_over_a": 1.607, "mean_u": 0.3804, "least_and_most_buckling_of_a_column_A": [0.41, 0.7], "volume_per_cation_site_A3": 23.63, "by_element": {"Ga": {"coordination": 3.9, "bond_A": 1.949, "bader_charge_e": 1.65}, "Ca": {"coordination": 4.0, "bond_A": 2.254, "bader_charge_e": 1.45}, "Ti": {"coordination": 3.9, "bond_A": 1.94, "bader_charge_e": 2.05}, "N": {"coordination": 3.8, "bond_A": 1.954, "bader_charge_e": -1.67}}}, "r²SCAN": {"a_A": 3.246, "c_A": 5.216}, "PBEsol": {"a_A": 3.242, "c_A": 5.21}, "LDA": {"a_A": 3.212, "c_A": 5.162}, "gap_eV": {"r²SCAN+rVV10": 2.04, "r²SCAN": 2.04, "PBEsol": 1.72, "LDA": 1.72, "HSE06": 2.98}}, "layered hexagonal (held flat)": {"r²SCAN+rVV10": {"a_A": 3.381, "c_A": 4.618, "c_over_a": 1.366, "mean_u": 0.5, "least_and_most_buckling_of_a_column_A": [0.0, 0.0], "volume_per_cation_site_A3": 22.85, "by_element": {"Ga": {"coordination": 3.8, "bond_A": 1.969, "bader_charge_e": 1.68}, "Ca": {"coordination": 4.7, "bond_A": 2.25, "bader_charge_e": 1.42}, "Ti": {"coordination": 4.4, "bond_A": 1.991, "bader_charge_e": 2.07}, "N": {"coordination": 3.7, "bond_A": 1.982, "bader_charge_e": -1.69}}}, "r²SCAN": {"a_A": 3.382, "c_A": 4.651}, "PBEsol": {"a_A": 3.386, "c_A": 4.621}, "LDA": {"a_A": 3.356, "c_A": 4.573}, "gap_eV": {"r²SCAN+rVV10": 1.8, "r²SCAN": 1.78, "PBEsol": 1.42, "LDA": 1.53, "HSE06": 2.62}, "last_filled_and_first_empty_levels'_shifts_from_the_wurtzite_phase_eV": {"HSE06": [0.42, 0.06]}}, "rock salt": {"search": "PET-MAD relaxed 51 starts, of which 51 kept this phase, and r²SCAN+rVV10 refined 2.", "r²SCAN+rVV10": {"a_A": 4.278, "volume_per_cation_site_A3": 19.57, "by_element": {"Ga": {"coordination": 5.8, "bond_A": 2.112, "bader_charge_e": 1.72}, "Ti": {"coordination": 5.6, "bond_A": 2.074, "bader_charge_e": 2.1}, "Ca": {"coordination": 6.0, "bond_A": 2.306, "bader_charge_e": 1.43}, "N": {"coordination": 5.6, "bond_A": 2.118, "bader_charge_e": -1.73}}}, "r²SCAN": {"a_A": 4.289}, "PBEsol": {"a_A": 4.285}, "LDA": {"a_A": 4.245}, "gap_eV": {"r²SCAN+rVV10": 1.96, "r²SCAN": 1.95, "PBEsol": 1.42, "LDA": 1.46, "HSE06": 2.69}, "last_filled_and_first_empty_levels'_shifts_from_the_wurtzite_phase_eV": {"HSE06": [0.1, -0.19]}}, "zinc blende": {"search": "PET-MAD relaxed 51 starts, of which 51 kept this phase, and r²SCAN+rVV10 refined 2.", "r²SCAN+rVV10": {"a_A": 4.557, "volume_per_cation_site_A3": 23.66, "by_element": {"Ga": {"coordination": 4.0, "bond_A": 1.952, "bader_charge_e": 1.64}, "Ti": {"coordination": 3.9, "bond_A": 1.924, "bader_charge_e": 2.02}, "Ca": {"coordination": 4.0, "bond_A": 2.247, "bader_charge_e": 1.44}, "N": {"coordination": 3.8, "bond_A": 1.955, "bader_charge_e": -1.65}}}, "r²SCAN": {"a_A": 4.567}, "PBEsol": {"a_A": 4.562}, "LDA": {"a_A": 4.52}, "gap_eV": {"r²SCAN+rVV10": 1.9, "r²SCAN": 1.9, "PBEsol": 1.48, "LDA": 1.67, "HSE06": 2.79}, "last_filled_and_first_empty_levels'_shifts_from_the_wurtzite_phase_eV": {"HSE06": [0.18, -0.02]}}}, "r²SCAN+rVV10_structure_of_the_wurtzite_phase": {"cell_A": [[9.716, 0.0, 0.0], [0.0, 11.22, 0.0], [0.0, 0.0, 10.407]], "fractional_positions": {"Ga": "0.9996 0.9993 0.9998; 0.1657 0.2474 0.9966; 0.0013 0.1648 0.2504; 0.1602 0.4089 0.2529; 0.9987 0.9992 0.5018; 0.1650 0.2517 0.5017; 0.9978 0.1671 0.7494; 0.1632 0.4121 0.7464; 0.0040 0.5003 0.9964; 0.1607 0.7535 0.0058; 0.9980 0.6664 0.2561; 0.1615 0.9202 0.2516; 0.9974 0.5009 0.5053; 0.1582 0.7532 0.5009; 0.9993 0.6679 0.7489; 0.1608 0.9177 0.7544; 0.3312 0.9962 0.9987; 0.5002 0.2556 0.0021; 0.3321 0.1704 0.2458; 0.5020 0.4099 0.2549; 0.4999 0.2473 0.4977; 0.3331 0.1584 0.7534; 0.3294 0.4951 0.0143; 0.5015 0.7478 0.0036; 0.5059 0.9236 0.2549; 0.5066 0.7518 0.4985; 0.4981 0.9137 0.7496; 0.8330 0.2550 0.9948; 0.6668 0.1636 0.2542; 0.6704 0.9979 0.5056; 0.8348 0.2467 0.5005; 0.6668 0.1678 0.7449; 0.8365 0.4186 0.7505; 0.6661 0.5008 0.9978; 0.8390 0.7486 0.9967; 0.8333 0.9216 0.2559; 0.6741 0.5014 0.5018; 0.8371 0.7528 0.5031; 0.6741 0.6707 0.7472; 0.8404 0.9148 0.7492", "Ca": "0.3329 0.0061 0.4969; 0.5002 0.4098 0.7447; 0.3318 0.6686 0.7645; 0.6662 0.0042 0.9845", "Ti": "0.3302 0.6681 0.2335; 0.3279 0.4996 0.4845; 0.8358 0.4150 0.2476; 0.6713 0.6683 0.2496", "N": "0.9971 0.0020 0.1882; 0.1625 0.2493 0.1843; 0.0005 0.1664 0.4382; 0.1552 0.4174 0.4376; 0.9995 0.0049 0.6889; 0.1658 0.2466 0.6908; 0.9972 0.1673 0.9389; 0.1687 0.4153 0.9389; 0.9993 0.4996 0.1890; 0.1596 0.7506 0.1959; 0.9958 0.6622 0.4405; 0.1448 0.9080 0.4311; 0.0013 0.4994 0.6917; 0.1478 0.7598 0.6838; 0.0040 0.6632 0.9404; 0.1635 0.9161 0.9460; 0.3333 0.9997 0.1933; 0.5039 0.2485 0.1909; 0.3301 0.1966 0.4251; 0.5082 0.4198 0.4437; 0.3282 0.9940 0.7112; 0.4963 0.2220 0.6768; 0.3348 0.1671 0.9443; 0.4955 0.4239 0.9645; 0.3299 0.4947 0.2097; 0.5060 0.7503 0.1974; 0.3322 0.6709 0.4271; 0.5213 0.9080 0.4354; 0.3095 0.4928 0.6562; 0.5197 0.7545 0.6799; 0.3292 0.6629 0.9920; 0.4780 0.8995 0.9349; 0.6706 0.0018 0.2013; 0.8339 0.2525 0.1896; 0.6695 0.1663 0.4411; 0.8362 0.4141 0.4320; 0.6717 0.9985 0.6977; 0.8349 0.2537 0.6868; 0.6655 0.1979 0.9270; 0.8363 0.4224 0.9417; 0.6697 0.5007 0.1945; 0.8343 0.7505 0.1910; 0.6740 0.6646 0.4315; 0.8349 0.9165 0.4435; 0.6893 0.5109 0.6826; 0.8375 0.7510 0.6884; 0.6685 0.6666 0.9420; 0.8561 0.9039 0.9321"}}, "run_times": ["one phase's search with PET-MAD, and its r²SCAN+rVV10 relaxations in our DFT code, 6 runs (96 atoms): 90 to 490 s each on 8 vCPUs (AMD EPYC, Intel Xeon).", "one route's r²SCAN+rVV10 relaxations and elastic bands in our DFT code, with starts and steps from PET-MAD (96 atoms): 512 s on 8 vCPUs (AMD EPYC).", "r²SCAN+rVV10 single points in our DFT code, with a search for lower electronic states and Bader charges (96 atoms): 2,694 s on 8 vCPUs (Intel Xeon).", "the phases, bands and saddle relaxed again in r²SCAN, in our DFT code, with steps from PET-MAD (96 atoms): 1,109 s on 8 vCPUs (Intel Xeon).", "r²SCAN single points in our DFT code, with a search for lower electronic states (96 atoms): 349 s on 8 vCPUs (AMD EPYC).", "the phases, bands and saddle relaxed again in PBEsol, in our DFT code, with steps from PET-MAD (96 atoms): 933 s on 8 vCPUs (Intel Xeon).", "PBEsol single points in our DFT code, with a search for lower electronic states (96 atoms): 148 s on 8 vCPUs (Intel Xeon).", "the phases, bands and saddle relaxed again in LDA, in our DFT code, with steps from PET-MAD (96 atoms): 922 s on 8 vCPUs (Intel Xeon).", "LDA single points in our DFT code, with a search for lower electronic states (96 atoms): 153 s on 8 vCPUs (Intel Xeon).", "HSE06 single points in our DFT code, with a search for lower electronic states (96 atoms): 2,250 s on 16 vCPUs (Intel Xeon)."]}